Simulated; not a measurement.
{"formula": "Fr4PoSe", "space_group": "P4/mmm", "property": "Bader charges", "method": {"name": "r²SCAN+rVV10, with Bader's analysis of the density", "program": "our DFT code", "known_error": "In our tests on over 100 crystals, our DFT code's and VASP's mean charges of an element differed by 0.01 e in the median, and by about 0.3 e at most, in perchlorates, where our DFT code's match a calculation with all the electrons."}, "notes": ["A Bader charge is not an oxidation state: in a salt it's usually smaller, and in an alloy it also counts how the atoms share the space.", "Our own script averages the atoms' charges, and gives any maximum of the density on a bond between two like atoms of a non-metal or metalloid to those atoms.", "The values leave out spin–orbit coupling.", "The remaining notes are on the crystal's structure and ground state.", "Nearly all the compounds of Fr and Po from which the hull is built are copies of like elements' compounds, so a missing competing phase is likelier than usual.", "Without spin–orbit coupling, the gap in r²SCAN+rVV10 of a compound of Pb, Bi or Po can be far wider than the real one, as it is in PbTe and Bi₂Te₃.", "With spin–orbit coupling a gap in r²SCAN+rVV10 is usually too narrow, so it needn't be nearer the real one than the gap without."], "structure": {"cell": {"a": 6.203, "c": 8.954}, "sites": [["Fr", "4i", 0, 0.5, 0.2672], ["Po", "1a", 0, 0, 0], ["Se", "1d", 0.5, 0.5, 0.5]], "relaxed_in": "r²SCAN+rVV10", "starting_structure": "a guess, made by putting other elements into another crystal's structure, with its cell estimated from like compounds, by learned potentials and a fit to DFT's volumes"}, "values": {"mean_charges_e": {"Fr": 0.72, "Po": -1.4, "Se": -1.48}, "mean_basin_volumes_Å3": {"Fr": 47.9, "Po": 68.3, "Se": 52.1}}, "ground_state": {"method": "r²SCAN+rVV10", "program": "our DFT code", "energy_above_hull_meV_per_atom": 34, "magnetic_order": "none"}, "notes_on_the_results": {"notes": ["The basins leave out 9% of the cell, where the density is under 0.001 electrons per bohr³."]}, "run_times": {"this_property": ["Our DFT code, r²SCAN+rVV10 single point with Bader charges (6 atoms, 108 k-points): 39 s on 4 vCPUs (Intel Xeon)."]}}